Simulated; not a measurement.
{"formula": "RuZn3", "space_group": "I4/mmm", "property": "orbital make-up of the electronic states", "method": {"name": "r²SCAN, with Löwdin's projections of the states", "program": "our DFT code", "known_error": "In our tests on 61 crystals, our DFT code and VASP agreed within 0.05 eV on a centre and 1 point on a share nine times in ten, but another choice of orbitals often changes a share by 10 to 60% of itself, and typically moves a centre by 0.1 eV, or by 0.3 for an early metal's d and 0.7 for a metal's p."}, "notes": ["Our DFT code projects the states on free atoms' orbitals, made orthogonal by Löwdin's method, and our own script averages over energy, so counts and shares are approximate.", "A shell's centre is the mean energy of the middle 80% of its filled states, over all its element's atoms, and its marks are the means around their 10% and 90% points. Its count includes its share of the bonds, so a formally empty shell has one too.", "In our tests against measurement (in arXiv:1505.05245 and arXiv:2007.11150), r²SCAN put the d states of Zn and Cd 1.6 to 3.2 eV too high.", "Energies are from the Fermi level, and states are counted down to −12 eV, or −17 for Zn 3d. A shell may have gaps between its marks, so its centre is a mean and needn't be a level. Weight in a distant band can pull a mark far out, and the centre too.", "Densities of states are of both spins, and are converged to about 5%, except beside narrow peaks and in dips. Those at the Fermi level are averaged over about 0.1 eV, so beside a steep edge they take in its tail.", "The remaining notes are on the crystal's structure and ground state.", "A crystal with this formula and space group has been made, but this one began from another, predicted structure, and needn't have the same arrangement of atoms.", "r²SCAN can give a metal moments that are too large, or that the real one lacks, and can choose the wrong order."], "caution": "Some of these results are doubtful; see the notes after them.", "structure": {"cell": {"a": 3.66, "c": 8.089}, "sites": [["Ru", "2a", 0, 0, 0], ["Zn", "2b", 0, 0, 0.5], ["Zn", "4d", 0, 0.5, 0.25]], "relaxed_in": "r²SCAN", "starting_structure": "a calculated one from the Alexandria database"}, "values": {"filled_shells": {"Ru 4d": {"electrons_per_atom": 8.0, "centre_eV": -1.87, "lower_mark_eV": -4.9, "upper_mark_eV": -0.6}, "Zn 3d": {"electrons_per_atom": 10.0, "centre_eV": -7.23, "lower_mark_eV": -7.9, "upper_mark_eV": -6.6}}, "states_at_the_fermi_level_per_eV_per_atom": 0.39, "mean_states_per_eV_per_atom_in_ranges_from_the_fermi_level": {"−1.5 to 0 eV": 0.76, "−0.3 to 0 eV": 0.45, "0 to 0.3 eV": 0.31, "0 to 1.5 eV": 0.31}, "shares_at_the_fermi_level_percent": {"Ru 4d": 35, "Zn 3d": 2, "the rest": 62}, "states_at_the_fermi_level_per_eV_per_atom_of_its_element": {"Ru 4d": 0.55, "Zn 3d": 0.012}}, "ground_state": {"method": "r²SCAN", "program": "our DFT code", "energy_above_hull_meV_per_atom": 61, "magnetic_order": "ferromagnetic"}, "notes_on_the_results": {"notes": ["Within 1.5 eV of the Fermi level the density of states, per eV and atom and averaged over about 0.1 eV, is highest (1.33) at the lower end of that range. Within 1.5 eV of the Fermi level it is lowest (0.22) at +0.40 eV.", "The rest of the states lies in shells that aren't named, such as most elements' outer s, or in no orbital, as between the atoms. At the Fermi level it is so large that the named shells are a poor description. Most metals' empty p shells aren't projected on, so their neighbours' counts and shares take in part of that weight.", "The remaining notes are on the crystal's structure and ground state.", "The crystal lies 61 meV per atom above another structure of this formula, a measured one (COD 7007706) in space group I4/mmm too but with its atoms arranged differently.", "The ground state leaves out spin–orbit coupling, which is strong on Ru, and can change or remove the moments, and with them the order and any gap."]}, "run_times": {"this_property": ["Our DFT code, r²SCAN single point with density of states (4 atoms, 11×11×11 k-mesh, 20×20×20 k-mesh for the density of states, spin-polarised): 30 s on 16 vCPUs (Intel Xeon)."]}}